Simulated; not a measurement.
{"film": "amorphous In₂O₃", "defect": "one H in an oxygen vacancy", "method": "Plane-wave PAW DFT in VASP 6.6.1, with the potentials In_d, Ga_d_GW, Zn, O and H, at 450 eV, in a periodic amorphous cell of about 72 metal atoms, made self-consistent at the one k-point (¼, ¼, ¼). Each run begins with a rough one in PBEsol, which in a charged cell gives a BRMIX warning, as it starts from neutral atoms. Every run is a single point at a structure that r²SCAN relaxed in our DFT code, in a cell that a learned potential had quenched. A defect's structure is a minimum from a search about one site. It needn't be the lowest there, nor its charge the stable one. The cell has one defect for about 100 O, and a uniform background cancels any charge. Its O are matched to the perfect film's by the least movement, which also names any vacant site, and a distance from the defect is from the nearest of that site and its H. r²SCAN and LAK are meta-GGAs, and HSE06 is a screened hybrid. A shift is a core electron's binding energy, as XPS sees it, less its element's mean in the perfect cell. An initial-state shift has no hole, and is that of the depth of r²SCAN's 1s level, for the metals too. A shift with the hole comes from the cost in total energy of taking an electron from one atom's O 1s, In 3d, Ga 2p or Zn 2p shell and out of the cell, while the valence electrons relax, without spin, and the atoms and the other core electrons are held. That cost less the 1s level's depth is set against its mean over eight O, or two atoms of that metal, drawn at random from the perfect cell, and the difference is added to the initial-state shift. A defect's cell is aligned with the perfect one on the levels of the half of the atoms that lie furthest from the defect. The atoms described are any hydroxyl's O, the nearest metal to any H on metal and, where electrons are trapped, the nearby metal or pair of metals whose spheres gain most s electrons in r²SCAN. Beside an H, those must also match the metals that hold the electrons in our DFT code. If that leaves no O or no metal, the most changed one is added, which is that within 4 Å whose 1s level the defect moves most, up or down. In, Ga and Zn count as bonded to O within 2.65, 2.35 and 2.5 Å, and to H within 2.45, 2.2 and 2.25, and H to O within 1.3.", "film's_making": "The film is modelled by 7 cubic, periodic and stoichiometric cells of 180 atoms, with no surface and no hydrogen of their own. A learned potential cooled each from a melt, at 30 K/ps from 1,900 to 700 K, at no pressure. Most compositions were cooled more slowly, but those like this one then tend to crystallise. 5 more of this film's cells were dropped for beginning to crystallise. r²SCAN relaxed the cells to zero pressure, though a cube keeps a shear stress of about 1 GPa, and aged them: it put a vacancy (neutral, and +2) or a proton at each O, or a hydride beside each metal atom, relaxed, undid that and relaxed again, and kept any form that was over 0.04 eV lower with no O–O or metal–metal bond. A wider search can still find lower ones. A sputtered or ALD film isn't made so, and its structure may differ.", "known_errors": "An initial-state shift can have the wrong sign beside a defect: in our first 450 or so defects, r²SCAN's hole added 0.4 to 1.0 eV at a hydroxyl, and took 0.3 to 1.0 eV from a metal with trapped electrons, 0.2 ± 0.1 from a hydride's metal and 0.1 ± 0.2 from an O beside a vacancy. Beside a charged defect that was alone, with no free carriers, the shifts would be roughly 0.2 eV higher for each positive charge and lower for each negative one, which can be 100% of them, and that isn't added. The few drawn atoms leave the zero of the shifts with a hole unsure by about 0.04 eV, or 8% of a shift of 0.5 eV. In five defects' cells, a cutoff of 600 eV or four k-points moved r²SCAN's shifts by at most 0.01 eV, or 2% of their mean size. Between gases, such shifts were within about 5% of those of PySCF with all electrons, though each metal had only two or three gases. No larger cell was tried, and no second code has repeated a film.", "lab_check": "Against hydroxyls' measured O 1s shifts in eight crystalline hydroxides and oxyhydroxides, r²SCAN's were 14% (0.16 eV) off on average, mostly too small, which passes our bar of 25%. LAK's and HSE06's were 12% off. In amorphous InGaZnO₄, ZnGa₂O₄ and ZnAl₂O₄, seven separations of O 1s from a metal's line, less the same in that metal's own oxide, were 92% (0.23 eV) off in r²SCAN, which misses that bar, though the sources themselves scatter by 0.1 to 0.3 eV. The shifts of metal–metal bonds in GaSe and InSe had the right sign and were 33% too small, but are too few for a test. No shift at a vacancy or a hydride was checked.", "series": "XPS shifts: single H atoms in oxygen vacancies in amorphous In₂O₃", "cell": {"name": "cell 5, site 174", "atoms_with_no_defect": "In72 O108", "side_Å": 13.43, "film's_density_g/cm³": 6.77}, "charge": "+1", "hydrogen_is": "H on metal", "metals_about_the_vacant_site_in_the_perfect_film": "In3", "atoms_within_4_Å_of_the_defect_or_described_below,_by_their_numbers_in_this_cell,_xyz_in_Å": "the vacant site: -0.53 0.05 -0.32; H 179: 0.00 0.00 0.00; In 60: 0.20 -1.84 0.35; In 41: 1.29 1.38 -0.48; In 67: -1.70 0.05 -2.15; O 121: -1.98 1.20 0.88; O 131: -0.34 1.79 -1.88; O 108: -1.19 -2.06 -1.34; O 146: 2.55 0.08 0.75; O 74: 0.20 -1.26 2.43; O 133: 1.64 -2.13 -1.15; In 54: -1.34 0.67 2.73; In 57: -1.52 3.01 -0.24; O 120: 0.52 3.11 0.51; O 93: 2.30 0.60 -2.26; O 91: -0.25 -0.50 -3.65; In 24: 1.89 -0.03 2.87; O 92: -3.67 -0.53 -1.65; In 22: -3.93 0.80 0.16; O 163: -3.20 2.27 -1.30; In 55: 0.44 -2.42 -2.82; In 37: 3.36 -1.02 -1.13; O 73: 0.49 1.55 3.32; O 111: -0.22 -3.87 0.54", "atoms": [{"line": "O 1s of atom 108", "is": "the most changed O within 4 Å", "neighbours_(and_how_many_O_each_metal_has)": "In at 2.20 Å (4 O), In at 2.23 Å (6 O), In at 2.32 Å (5 O), In at 2.42 Å (5 O)", "from_the_defect_Å": 2.43, "in_the_perfect_film": "In at 2.13 Å (5 O), In at 2.14 Å (6 O), In at 2.26 Å (5 O)", "moved_from_there_Å": 0.55, "initial-state_shift_in_r²SCAN_eV": -0.09, "of_which_the_change_from_the_perfect_film_eV": 0.54, "shift_with_the_hole_eV": {"r²SCAN": -0.35, "LAK": -0.35, "HSE06": -0.37}}, {"line": "In 3d of atom 60", "is": "the nearest metal to an H on metal", "neighbours": "O at 2.08, 2.10, 2.16 and 2.20 Å; H at 1.88 Å; nearest metal In at 3.23 Å", "from_the_defect_Å": 1.88, "in_the_perfect_film": "O at 2.07, 2.09, 2.11, 2.22 and 2.26 Å; nearest metal In at 3.18 Å", "moved_from_there_Å": 0.2, "initial-state_shift_in_r²SCAN_eV": 0.22, "of_which_the_change_from_the_perfect_film_eV": 0.36, "shift_with_the_hole_eV": {"r²SCAN": 0.06, "LAK": 0.03, "HSE06": 0.08}}], "other_atoms_within_4_Å": {"columns": "the atom (and its neighbours), its distance from the defect in Å, its initial-state shift in r²SCAN, and the change in that from the perfect film, in eV", "rows": ["In 41 (5 O and 1 H, was 6 O) 1.95 0.14 0.34", "In 67 (5 O, was 6 O) 2.17 0.67 0.43", "O 121 (In3) 2.21 0.05 0.10", "O 131 (In5) 2.35 0.25 0.33", "O 146 (In4) 2.66 0.10 -0.05", "O 74 (In4) 2.75 0.42 0.05", "O 133 (In3) 2.93 -0.29 0.12", "In 54 (5 O) 3.11 0.36 0.03", "In 57 (6 O) 3.12 -0.12 -0.20", "O 120 (In4, was In3) 3.19 0.07 0.04", "O 93 (In4) 3.28 -0.10 0.14", "O 91 (In4) 3.39 0.23 0.02", "In 24 (6 O) 3.44 0.11 0.00", "O 92 (In4) 3.46 0.23 0.06", "In 22 (6 O, was 5 O) 3.51 -0.51 -0.26", "O 163 (In3, was In4) 3.61 -0.27 -0.40", "In 55 (6 O) 3.64 0.04 0.20", "In 37 (6 O) 3.69 -0.51 -0.02", "O 73 (In4) 3.70 0.25 0.07", "O 111 (In3) 3.91 0.11 0.32"]}, "initial-state_shifts_in_r²SCAN_of_the_cell's_107_O": {"mean_change_from_the_perfect_film_of_the_13_within_4_Å_eV": 0.1, "greatest_eV": {"here": 0.74, "at_the_same_sites_in_the_perfect_film": 0.71}, "number_over_+0.8_eV": {"here": 0, "at_the_same_sites_in_the_perfect_film": 0}}, "rough_addition_to_the_shifts_beside_the_defect_if_it_were_alone,_with_no_background_or_free_carriers,_as_a_point_charge_in_the_film's_calculated_static_permittivity_eV": 0.16, "mean_seconds_for_one_hole_on_16_vCPUs,_with_the_last_two_starting_from_r²SCAN's_orbitals": {"the start in PBEsol": 216, "r²SCAN": 329, "LAK": 500, "HSE06": 2295}, "run_times": ["r²SCAN ground state, with core levels and field gradients, in VASP, 2 runs (180 atoms): 538 to 911 s each on 16 vCPUs (AMD EPYC, Intel Xeon).", "single points with a core hole in r²SCAN, then LAK, then HSE06, in VASP, 2 runs (180 atoms): 3,244 to 3,439 s each on 16 vCPUs (AMD EPYC, Intel Xeon).", "LAK ground state, with core levels and field gradients, in VASP (180 atoms): 851 s on 16 vCPUs (Intel Xeon).", "HSE06 ground state, with core levels and field gradients, in VASP (180 atoms): 2,740 s on 16 vCPUs (AMD EPYC)."]}